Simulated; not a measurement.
{"formula": "C7H7IO3", "space_group": "P2_1/c", "property": "Bader charges", "method": {"name": "r²SCAN+rVV10, with Bader's analysis of the density", "program": "our DFT code", "known_error": "In our tests on over 100 crystals, our DFT code's and VASP's mean charges of an element differed by 0.01 e in the median, and by about 0.3 e at most, in perchlorates, where our DFT code's match a calculation with all the electrons."}, "notes": ["Sites are numbered by element in the order of the structure's list, and are given only where an element's atoms differ by 0.05 e or more.", "A Bader charge is not an oxidation state: in a salt it's usually smaller, and in an alloy it also counts how the atoms share the space.", "Our own script averages the atoms' charges, and gives any maximum of the density on a bond between two like atoms of a non-metal or metalloid to those atoms.", "The values leave out spin–orbit coupling.", "The remaining notes are on the crystal's structure and ground state.", "In a crystal of molecules, the gap in r²SCAN+rVV10 was typically 35 to 45% narrower than by G₀W₀ in our tests.", "With spin–orbit coupling a gap in r²SCAN+rVV10 is usually too narrow, so it needn't be nearer the real one than the gap without."], "caution": "The crystal's structure or ground state is in some doubt; see the notes after the results.", "values": {"mean_charges_e": {"C": 0.4, "H": 0.08, "O": -1.15, "I": 0.05}, "charges_of_unlike_sites_e": {"C1": 1.62, "C2": 0.5, "C3": 0.47, "C4": -0.19, "C5": 0.44, "C6": 0.0, "C7": -0.02, "H1": 0.1, "H2": 0.07, "H3": 0.13, "H4": 0.07, "H5": 0.09, "H6": 0.08, "H7": 0.06, "O1": -1.25, "O2": -1.12, "O3": -1.08}, "mean_basin_volumes_Å3": {"C": 7.2, "H": 6.2, "O": 15.6, "I": 43.3}}, "structure": {"cell": {"a": 5.881, "b": 15.102, "c": 8.717, "beta": 106.37}, "sites": [["C", "4e", 0.0754, 0.1223, 0.0213], ["C", "4e", 0.0882, 0.2159, 0.8028], ["C", "4e", 0.1116, 0.1054, 0.6527], ["C", "4e", 0.1452, 0.5974, 0.8418], ["C", "4e", 0.1564, 0.671, 0.7214], ["C", "4e", 0.2394, 0.1512, 0.9271], ["C", "4e", 0.2741, 0.0749, 0.8151], ["H", "4e", 0.0987, 0.2141, 0.332], ["H", "4e", 0.1526, 0.0778, 0.5484], ["H", "4e", 0.1919, 0.5327, 0.805], ["H", "4e", 0.2265, 0.0098, 0.8504], ["H", "4e", 0.3106, 0.7138, 0.7574], ["H", "4e", 0.4052, 0.1772, 1.0034], ["H", "4e", 0.4576, 0.073, 0.8116], ["O", "4e", 0.1204, 0.0907, 0.1535], ["O", "4e", 0.1523, 0.6339, 0.5676], ["O", "4e", 0.148, 0.1998, 0.6584], ["I", "4e", 0.3963, 0.6194, 0.0728]], "relaxed_in": "r²SCAN+rVV10", "starting_structure": "a measured one from the Crystallography Open Database"}, "ground_state": {"method": "r²SCAN+rVV10", "program": "our DFT code", "energy_above_hull_meV_per_atom": 254, "magnetic_order": "none"}, "notes_on_the_results": {"notes": ["The remaining notes are on the crystal's structure and ground state.", "Its volume ends 6% smaller than in the measured structure from which it began. The calculation leaves out thermal and zero-point expansion.", "The ground state's band edges weren't searched for again with spin–orbit coupling, so its gap with that may be too wide."]}, "run_times": {"this_property": ["Our DFT code, r²SCAN+rVV10 single point with Bader charges (72 atoms, 60 k-points): 1.7 min on 16 vCPUs (Intel Xeon)."]}}